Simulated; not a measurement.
{"formula": "AcCr3(BO3)4", "space_group": "R32", "property": "Bader charges", "method": {"name": "r²SCAN+U (U = 1 eV on Cr), with Bader's analysis of the density", "program": "our DFT code", "known_error": "In our tests on over 100 crystals, our DFT code's and VASP's mean charges of an element differed by 0.01 e in the median, and by about 0.3 e at most, in perchlorates, where our DFT code's match a calculation with all the electrons."}, "notes": ["Sites are numbered by element in the order of the structure's list, and are given only where an element's atoms differ by 0.05 e or more.", "A Bader charge is not an oxidation state: in a salt it's usually smaller, and in an alloy it also counts how the atoms share the space.", "Our own script averages the atoms' charges, and gives any maximum of the density on a bond between two like atoms of a non-metal or metalloid to those atoms.", "The values leave out spin–orbit coupling.", "The remaining notes are on the crystal's structure and ground state.", "In our tests on oxides, the gap in r²SCAN with a U missed measured ones by 0.5 eV on average, and was about as often too wide as too narrow.", "r²SCAN+U can choose the wrong magnetic order, or give one to a crystal that really has none."], "caution": "The crystal's structure or ground state is in some doubt; see the notes after the results.", "structure": {"cell": {"a": 9.61, "c": 7.658}, "sites": [["Cr", "9d", 0.5578, 0, 0], ["Ac", "3a", 0, 0, 0], ["B", "3b", 0, 0, 0.5], ["B", "9e", 0.4382, 0, 0.5], ["O", "9e", 0.5837, 0, 0.5], ["O", "9e", 0.8553, 0, 0.5], ["O", "18f", 0.0321, 0.223, 0.1929]], "relaxed_in": "r²SCAN+U (U = 1 eV on Cr)", "starting_structure": "a calculated one from the Alexandria database"}, "values": {"mean_charges_e": {"Cr": 1.96, "Ac": 2.36, "B": 2.42, "O": -1.49}, "charges_of_unlike_sites_e": {"O1": -1.49, "O2": -1.46, "O3": -1.51}, "mean_basin_volumes_Å3": {"Cr": 7.8, "Ac": 19.9, "B": 1.5, "O": 12.9}}, "ground_state": {"method": "r²SCAN+U", "program": "our DFT code", "energy_above_hull_meV_per_atom": 23, "magnetic_order": "ferrimagnetic", "kind_of_order_is_decided_in_this_method": false}, "notes_on_the_results": {"notes": ["The remaining notes are on the crystal's structure and ground state.", "The magnetic order is undecided, since the lowest states are too close to rank with confidence.", "The gap depends on the order: in r²SCAN+U and on the same k-points, another state, with a net moment of 9.0 μB per formula unit, has a gap that is 0.32 eV narrower."]}, "run_times": {"this_property": ["Our DFT code, r²SCAN+U single point with Bader charges (20 atoms, 256 k-points, spin-polarised): 70 s on 16 vCPUs (Intel Xeon)."]}}